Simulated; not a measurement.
{"material": "amorphous SiO₂/largely crystalline HfO₂ with an oxide layer of 50% Be and 50% La, at 3.6×10¹⁴ cations/cm²", "family": "thinner and thicker dipole layers between amorphous silica and largely crystalline hafnia", "design": {"dopant": "La", "codopant": "Be", "share": 50, "cations": 4}, "added_cations_1e14_per_cm2": {"Be": 1.81, "La": 1.81}, "method": "Learned potentials made this structure. NEP89 quenched the two films, and PET-MAD relaxed them, and then, with every mass set to 25 u, melted the middle of the stack at 5000 K, held it at 3200 K for 4.5 ps, cooled it to 1400 K in 9 ps and then to 100 K, and relaxed it. r²SCAN at 500 eV (PAW, Γ point, dipole correction) then relaxed it for up to 12 steps, towards 0.12 eV/Å. Atoms tagged 0 stayed where the potentials put them, and those tagged 2 moved as one body. The undoped stacks' and crystalline oxides' values were calculated beforehand in the DFT code, with the same PAW files. A threshold shift is the vacuum step of a blank, which is the same stack with a layer of HfO₂, less this stack's. The blank's layer has as many cations as this one. What HSE06 adds to the blank is taken from a blank with eight. No cell was tested for whether bonds still join the silica to the hafnia.", "check_against_measurements": "At this dose the method failed its check. With La, Al and Y, mean shifts from the blank were 0.165 V off, where predicting no shift gives 0.166, though the three came out in the measured order. From the stack with no layer, which wasn't the check's zero, they were 0.05 V off. The measured values were interpolated or scaled from other doses, and the other elements and quantities are unchecked at this one. No measured shift was compared for Be. Measured with La alone, in other stacks: −55 mV for each 10¹⁴/cm² (Suarez-Segovia et al., IEEE Electron Device Letters), and −0.35 V from a cap of unknown dose (Sato et al., VLSI Symposium 2008).", "limits": "There is no silicon channel, gate metal or fixed charge, and the layer was put at the interface by hand. The potentials have no explicit long-range electrostatics. PET-MAD's energies favour large dipoles more than r²SCAN's do, so it probably exaggerates differences between layers. The slab's free faces can set its gap. The melt's height is fixed by an assumed volume for each oxide, which the added thickness mostly repeats.", "note": "This is one small glass. Its step scatters from glass to glass by 0.6 to 1.2 V, depending on the layer, so only the mean of many is a prediction. A state's shares are as the DFT code divides it among the atoms, and another division would give other shares.", "zero_of_the_shifts": "The blank only adds HfO₂ to HfO₂, which should shift nothing, yet its vacuum step lies 0.21 ± 0.05 V from that of the stack with no layer, for an unknown cause. So the zero of these shifts is unsure by about that much, and those from the blank were mostly more negative than the measured ones.", "threshold_shift_of_all_cells_V": {"mean": -0.301, "standard_error": 0.077, "cells": 127, "mean_from_the_stack_with_no_layer": -0.089}, "r2SCAN": {"vacuum_step_hafnia_less_silica_eV": -0.369, "slab_gap_eV": 3.882, "highest_filled_state_shares": {"O": 0.96, "Si": 0.0, "Hf": 0.04, "La": 0.0, "Be": 0.0}, "lowest_empty_state_shares": {"O": 0.48, "Si": 0.06, "Hf": 0.09, "La": 0.36, "Be": 0.0}, "threshold_shift_V": -1.141, "largest_force_left_eV_per_angstrom": 0.055, "dopants": {"Be": {"effective_coordination_number": 3.27, "oxygen_bond_angstrom": 1.589, "share_of_its_oxygens_on_Si": 0.57, "share_of_its_oxygens_on_Hf": 0.71}, "La": {"effective_coordination_number": 4.67, "oxygen_bond_angstrom": 2.407, "share_of_its_oxygens_on_Si": 0.27, "share_of_its_oxygens_on_Hf": 0.91}}, "Si_O_Si_bridges": 43, "oxygens_on_one_Si": 10, "O_O_bonds": 0}, "structure_from_the_learned_potentials": {"cell_angstrom": [10.5, 10.5, 28.0], "elements": "O O O O O O Si O Si Si Si O O O O O Si Si Si O O O O O O Si Si Si O O O Si O O O O Si O O O O Si O O O O Si Si O O Si Si O O Si O O O O O Si Si Si Si O O O Si O O O Si O O Hf O O Hf O Hf O O O Hf O Hf O O O O Hf O Hf Hf Hf Hf O O O O O O Hf O O O Hf O Hf O O O O Hf O O Hf Hf O O O Hf O O Hf O Hf O O O Hf Hf O O O Hf Hf O O O O Hf O O La La O Be O O O Be O", "tags": "101110011011010001010010011000100001011110010000100011110011111001010101211122122221221112212111211211222111121122221212211221122111221221112221111111111", "positions_angstrom": [[7.771, 2.8, 9.799], [5.072, 6.774, 6.755], [5.48, 6.377, 10.243], [7.343, 4.836, 11.442], [0.839, 0.008, 12.724], [7.881, 7.636, 6.418], [1.552, 8.604, 6.76], [5.596, 8.846, 10.769], [4.375, 5.29, 10.004], [4.148, 9.952, 6.593], [4.628, 1.544, 17.598], [1.461, 5.915, 12.956], [2.979, 3.093, 6.662], [3.65, 2.617, 16.818], [3.766, 5.393, 8.485], [9.77, 1.144, 8.85], [4.413, 2.364, 6.894], [4.852, 10.018, 11.611], [8.202, 1.289, 9.253], [5.165, 3.87, 10.458], [1.189, 4.68, 8.244], [5.832, 3.13, 6.586], [2.686, 6.153, 17.084], [2.469, 7.542, 7.625], [9.342, 5.638, 5.697], [1.984, 6.561, 11.544], [10.118, 0.375, 13.771], [9.357, 4.074, 6.143], [6.7, 7.83, 8.609], [0.802, 9.751, 7.624], [1.197, 6.448, 10.148], [0.252, 5.694, 9.105], [4.373, 0.968, 6.045], [9.897, 6.681, 8.105], [2.63, 5.498, 6.162], [7.902, 7.21, 10.79], [3.447, 0.871, 9.047], [8.769, 0.94, 12.945], [0.702, 9.862, 10.199], [6.706, 2.449, 12.072], [9.412, 5.68, 12.617], [7.42, 2.819, 6.866], [1.883, 1.278, 8.864], [10.479, 4.601, 14.811], [0.444, 3.66, 6.056], [4.423, 2.023, 8.482], [1.805, 4.212, 6.787], [0.62, 0.262, 8.863], [3.76, 1.578, 14.137], [3.784, 10.035, 8.185], [9.432, 7.019, 6.564], [6.34, 7.835, 7.032], [6.131, 0.114, 12.471], [9.565, 5.14, 10.081], [6.466, 7.633, 10.176], [10.277, 7.207, 14.588], [8.34, 2.939, 5.457], [7.462, 1.465, 7.799], [2.082, 8.167, 11.712], [4.035, 0.531, 10.564], [6.772, 3.501, 10.814], [8.623, 5.816, 11.232], [0.007, 5.813, 13.794], [3.541, 6.37, 7.21], [8.438, 3.956, 7.542], [7.784, 0.388, 10.516], [2.795, 9.296, 5.888], [7.432, 0.93, 12.054], [5.598, 9.187, 6.468], [10.001, 8.367, 12.093], [0.24, 7.899, 6.021], [0.777, 9.207, 11.689], [7.647, 3.076, 20.524], [2.351, 0.238, 16.06], [1.384, 6.665, 18.463], [3.874, 9.621, 12.791], [7.646, 10.077, 20.525], [3.808, 1.322, 21.022], [5.059, 6.549, 16.292], [1.143, 6.571, 22.117], [7.69, 1.324, 22.482], [10.175, 6.573, 20.723], [10.174, 3.073, 20.725], [2.272, 3.296, 18.464], [2.438, 4.822, 22.493], [1.143, 3.071, 22.117], [7.91, 7.579, 16.402], [1.216, 1.152, 18.398], [3.699, 1.421, 18.945], [7.69, 4.823, 22.48], [6.397, 3.07, 22.111], [3.455, 8.174, 18.816], [9.06, 4.822, 21.009], [7.642, 3.356, 18.361], [3.407, 6.202, 15.182], [9.887, 8.332, 16.323], [10.497, 1.322, 22.537], [7.814, 7.724, 13.571], [2.982, 8.082, 14.896], [5.251, 1.321, 22.543], [8.964, 3.164, 16.77], [8.867, 4.826, 18.97], [1.143, 10.07, 22.117], [10.496, 4.823, 22.539], [2.397, 6.575, 20.536], [8.836, 8.355, 18.93], [2.243, 2.184, 15.269], [3.809, 4.692, 18.936], [4.75, 6.424, 18.221], [10.173, 10.071, 20.726], [8.787, 1.541, 18.821], [6.246, 7.733, 18.517], [4.921, 10.071, 20.73], [6.397, 6.57, 22.11], [2.438, 1.325, 22.494], [5.25, 8.32, 22.542], [3.866, 9.857, 14.75], [9.06, 1.322, 21.01], [0.996, 3.1, 16.74], [2.395, 3.076, 20.534], [7.648, 6.575, 20.524], [6.485, 7.406, 14.859], [3.287, 5.529, 11.228], [2.438, 8.324, 22.491], [3.81, 8.321, 21.02], [1.083, 8.709, 17.581], [8.034, 6.597, 18.334], [5.25, 4.821, 22.542], [7.689, 8.323, 22.479], [6.155, 1.966, 17.827], [2.515, 10.028, 18.088], [10.07, 1.428, 17.274], [10.496, 8.32, 22.539], [4.921, 3.071, 20.73], [2.928, 4.154, 14.646], [6.397, 10.07, 22.112], [9.061, 8.321, 21.009], [5.675, 9.147, 15.051], [10.114, 6.604, 17.444], [9.19, 10.201, 16.893], [4.922, 6.57, 20.728], [3.808, 4.821, 21.021], [2.395, 10.078, 20.535], [6.49, 5.083, 18.099], [4.535, 3.726, 13.192], [7.144, 9.865, 18.167], [1.088, 4.765, 18.858], [9.294, 8.231, 13.48], [0.219, 1.466, 14.834], [4.573, 10.474, 17.146], [9.635, 9.514, 14.486], [10.232, 3.894, 16.108], [5.068, 5.859, 13.929]]}, "structure_after_r2SCAN": {"cell_angstrom": [10.5, 10.5, 28.0], "elements": "O O O O O O Si O Si Si Si O O O O O Si Si Si O O O O O O Si Si Si O O O Si O O O O Si O O O O Si O O O O Si Si O O Si Si O O Si O O O O O Si Si Si Si O O O Si O O O Si O O Hf O O Hf O Hf O O O Hf O Hf O O O O Hf O Hf Hf Hf Hf O O O O O O Hf O O O Hf O Hf O O O O Hf O O Hf Hf O O O Hf O O Hf O Hf O O O Hf Hf O O O Hf Hf O O O O Hf O O La La O Be O O O Be O", "tags": "101110011011010001010010011000100001011110010000100011110011111001010101211122122221221112212111211211222111121122221212211221122111221221112221111111111", "positions_angstrom": [[7.768, 2.794, 9.797], [5.072, 6.774, 6.755], [5.441, 6.388, 10.254], [7.32, 4.813, 11.404], [0.764, -0.012, 12.71], [7.881, 7.636, 6.418], [1.552, 8.604, 6.76], [5.562, 8.85, 10.733], [4.345, 5.298, 10.016], [4.148, 9.952, 6.593], [4.377, 1.505, 17.453], [1.431, 5.954, 12.989], [2.979, 3.093, 6.662], [3.417, 2.601, 16.696], [3.766, 5.393, 8.485], [9.77, 1.144, 8.85], [4.413, 2.364, 6.894], [4.804, 9.998, 11.599], [8.202, 1.289, 9.253], [5.135, 3.873, 10.418], [1.189, 4.68, 8.244], [5.832, 3.13, 6.586], [2.43, 6.115, 16.902], [2.469, 7.542, 7.625], [9.342, 5.638, 5.697], [1.953, 6.566, 11.554], [9.995, 0.335, 13.704], [9.357, 4.074, 6.143], [6.7, 7.83, 8.609], [0.802, 9.751, 7.624], [1.156, 6.452, 10.164], [0.252, 5.694, 9.105], [4.373, 0.968, 6.045], [9.897, 6.681, 8.105], [2.63, 5.498, 6.162], [7.883, 7.188, 10.739], [3.447, 0.871, 9.047], [8.703, 0.945, 12.852], [0.689, 9.856, 10.187], [6.632, 2.416, 12.014], [9.411, 5.662, 12.52], [7.42, 2.819, 6.866], [1.883, 1.278, 8.864], [10.351, 4.568, 14.727], [0.444, 3.66, 6.056], [4.423, 2.023, 8.482], [1.805, 4.212, 6.787], [0.62, 0.262, 8.863], [3.598, 1.529, 14.08], [3.784, 10.035, 8.185], [9.432, 7.019, 6.564], [6.34, 7.835, 7.032], [6.082, 0.086, 12.453], [9.541, 5.101, 10.021], [6.438, 7.632, 10.172], [10.129, 7.189, 14.527], [8.34, 2.939, 5.457], [7.462, 1.465, 7.799], [2.033, 8.17, 11.7], [4.016, 0.54, 10.558], [6.729, 3.487, 10.786], [8.593, 5.789, 11.162], [-0.076, 5.809, 13.755], [3.541, 6.37, 7.21], [8.438, 3.956, 7.542], [7.72, 0.359, 10.462], [2.795, 9.296, 5.888], [7.358, 0.904, 11.994], [5.598, 9.187, 6.468], [9.928, 8.357, 12.037], [0.24, 7.899, 6.021], [0.72, 9.19, 11.673], [7.368, 3.032, 20.37], [2.121, 0.225, 15.957], [1.145, 6.616, 18.318], [3.812, 9.599, 12.749], [7.367, 10.033, 20.371], [3.529, 1.278, 20.868], [4.832, 6.53, 16.14], [0.864, 6.527, 21.963], [7.411, 1.28, 22.328], [9.896, 6.529, 20.569], [9.895, 3.029, 20.571], [2.018, 3.271, 18.33], [2.158, 4.778, 22.339], [0.864, 3.027, 21.963], [7.672, 7.509, 16.274], [0.935, 1.102, 18.281], [3.443, 1.354, 18.788], [7.411, 4.779, 22.326], [6.118, 3.026, 21.957], [3.182, 8.137, 18.661], [8.781, 4.778, 20.855], [7.397, 3.313, 18.213], [3.186, 6.193, 15.026], [9.633, 8.305, 16.246], [10.218, 1.278, 22.383], [7.677, 7.684, 13.476], [2.81, 8.089, 14.791], [4.972, 1.277, 22.388], [8.726, 3.13, 16.61], [8.607, 4.773, 18.816], [0.864, 10.026, 21.963], [10.217, 4.779, 22.385], [2.118, 6.531, 20.381], [8.589, 8.316, 18.758], [2.033, 2.161, 15.156], [3.538, 4.663, 18.782], [4.514, 6.378, 18.061], [9.894, 10.027, 20.572], [8.515, 1.507, 18.668], [5.985, 7.695, 18.374], [4.642, 10.027, 20.576], [6.118, 6.526, 21.956], [2.158, 1.281, 22.34], [4.971, 8.276, 22.388], [3.713, 9.849, 14.723], [8.781, 1.278, 20.856], [0.772, 3.056, 16.624], [2.116, 3.032, 20.38], [7.369, 6.531, 20.37], [6.287, 7.378, 14.719], [3.234, 5.527, 11.211], [2.159, 8.28, 22.337], [3.53, 8.277, 20.866], [0.81, 8.685, 17.465], [7.779, 6.548, 18.192], [4.971, 4.777, 22.388], [7.41, 8.279, 22.325], [5.9, 1.938, 17.668], [2.242, 9.99, 17.975], [9.819, 1.386, 17.14], [10.217, 8.276, 22.385], [4.642, 3.027, 20.576], [2.766, 4.098, 14.51], [6.118, 10.026, 21.958], [8.782, 8.277, 20.855], [5.54, 9.134, 14.987], [9.869, 6.556, 17.325], [8.909, 10.182, 16.746], [4.642, 6.526, 20.574], [3.529, 4.777, 20.867], [2.116, 10.034, 20.381], [6.235, 5.037, 17.932], [4.462, 3.636, 13.201], [6.874, 9.822, 18.002], [0.833, 4.729, 18.723], [9.161, 8.191, 13.398], [0.018, 1.448, 14.767], [4.349, 10.445, 16.968], [9.478, 9.483, 14.392], [10.02, 3.847, 16.004], [4.883, 5.839, 13.797]]}, "run_times": ["melt and quench of 2 cells with the learned potential PET-MAD, 64 runs (153 atoms): 1,815 to 4,744 s each on 4 vCPUs (AMD EPYC, Intel Xeon).", "r²SCAN relaxation, 127 runs (153 atoms): 96 to 649 s each on 16 vCPUs (AMD EPYC, Intel Xeon).", "HSE06 single point, 4 runs (153 atoms): 370 to 755 s each on 16 vCPUs (AMD EPYC, Intel Xeon)."]}